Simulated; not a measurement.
{"film": "Mo", "face": "Mo(110)", "precursor": "MoO2(acac)2", "co_reactants": ["CO"], "abbreviations": {"Hacac": "acetylacetone (enol), C5H8O2", "acac": "acetylacetonate, C5H7O2"}, "about": "A calculated cycle of thermal atomic layer deposition (ALD), in growth on one face of the film itself, so it says nothing of nucleation on another material. Its values are calculated, and use a measurement only where they say so. The precursor and the process may never have been tried, and volatility wasn't calculated. * marks an adsorbed species, (g) a gas and (s) a solid. Formulas show which atoms are joined, and no multiple bonds.", "caveat": "In rev-vdW-DF2's tests of this slab with Cl, CO and an adatom, a finer k-mesh than the energies' moved an energy of adsorption by up to 0.03 eV (1.5%), a wider cell (where the site was the same) by 0.02 eV (0.8%), and more held layers by 0.02 eV (0.9%), where the percentages are of those energies' mean size.", "series": ["Thermal ALD on Mo(110) with CO, in which the metal's precursor changes", "Thermal ALD on Mo(110) from MoO2(acac)2, in which the co-reactant changes", "Thermal ALD from MoO2(acac)2 and CO, in which the film or its face changes"], "conditions": "MoO2(acac)2 at 10 Pa for 2 s, then CO at 100 Pa for 10 s, each followed by 5 s in vacuum.", "method": {"slab": "The slab was cut from the crystal at rev-vdW-DF2's lattice (a = 3.149 Å), and is 6.7 Å thick, with its lowest 50% of atoms held.", "dft": "Plane-wave PAW DFT in our DFT code. Each adsorbed fragment and each step was calculated alone on a slab about 11 to 14 Å wide. Learned potentials proposed poses and paths, and rev-vdW-DF2 gave the structures and the adsorbates' harmonic vibrations. r²SCAN+rVV10, optB88-vdW and RPBE are single points on those. optB88-vdW is close kin to rev-vdW-DF2, so their agreement shows little. RPBE has no dispersion, and can leave a molecule unbound on those structures, which acts as a false barrier to its landing, so its kinetics means little for bulky precursors.", "network": "The steps were listed by rule: the loss of each ligand, the scissions of small fragments, chosen transfers of H and of ligands, and the ways to volatile products. A step outside that list may be faster. A metal complex or silane that any of our cycles doses is taken only in the pose in which it lands, even where a step makes it on the face. Some have a form that is lower by 0.2 to about 2 eV, so such a step can be far too slow. A larger ligand breaks down only by the one or two routes that a rough search with the learned potential PET-MAD found easiest, and takes H in one order. That choice matters: for one Ru precursor, adding other cycles' carbon fragments cut the growth 7 to 600 times, and the precursor's own deposition thousands of times.", "rates": "Harmonic transition-state theory, on the adsorbates' own modes less a saddle's lowest, with those under 50 cm⁻¹ raised to that, and ideal gases with their full entropy. There's no tunnelling, and equivalent paths count once. Diffusion and a molecule's landing in its adsorbed state are assumed to have no barrier. An atom joins or leaves a solid, with no barrier, as a bare adatom. On a flat face a lone one usually lies well above the solid, so the last ligand may leave more easily at a real step or island. A metal atom can also do so with one of the face's O, as at a kink, and in a further run with one halogen. Either can give etching, which may or may not be real. Where DFT's layers of a compound film's own elements, or of Al or Zn, gather into islands, atoms also pass straight between those and the solids, which can speed etching as well as growth, though a step's values are a lone adatom's. Other atoms first have to leave theirs.", "simulation": "Our own mean-field rate equations, with 15 sites a nm² and nothing fitted to measurements, ran from the clean face for up to 100 cycles. Residues can go on building up for thousands, so even a growth that isn't marked as still changing may later fall, or stop. By-products never return, one with a metal, Si or B but no C or H leaves no faster than its vapour pressure in that functional allows (where it isn't also a reactant, and the calculated solids and 100 Pa of O2 can make it up; RPBE's is often many powers of ten above the others', and can give false etching), and the face keeps its structure. In a cycle, residues stay on top and block the face, and a solid that their chemical potentials favour is only noted. The precursor was also run by itself, on the steps that all its cycles on this face share, and once more with its metal's carbides, nitrides, oxides and phosphides free to grow and one atomic layer of the film within reach. Any carbon of its own can also become graphite, with no barrier, in a third such run, and in no other. In those three its own O, and its N except on a nitride, are crowded as its other fragments are. No other solid has a surface of its own, so the model can miss the growth of an oxide that ends a real window. The cycles ended sooner only where they repeated exactly, or were very slow to integrate. Any others are marked as still changing if their deposit varied by over 5% plus 0.005 atoms a nm² in the last 30, unless they swing. A swing's mean can depend on the time steps. Bare foreign adatoms that are under 1e-20 a site name no solid, unless the face also holds islands of them, or bare carbon chains.", "crowding": "A fragment's binding weakens as in DFT's layers of it, or of one with the same two or more atoms other than H, and steeply beyond the densest, which a small cell can make too sharp for a large ligand. Any other, and NH3, is raised by the layer's spreading pressure times its van der Waals footprint, and if it's volatile by at most its binding. Any attraction in DFT's layers is left out, unless single atoms gather into islands. A gas with a calculated vapour pressure counts as volatile above 1e-4 Pa, a sharp switch that can itself start or stop the growth. Only this cycle's own layers lend their curves, so another cycle on this face may crowd the same fragment differently. A molecule that may lie on top of the layer takes almost no room, so one that evaporates slowly can pile up past a layer. A metal complex's saddle is raised as its reactants are, and any other by the mean of its two sides. There are no hydrogen bonds between unlike species, so NH3 and H2O are hindered too much. In 5678 of our rev-vdW-DF2 calculations of a fragment or a saddle in a layer of another, made after this rule was chosen, the mean rise was 0.52 eV, and 0.80 eV by this rule, whose mean error was 0.50 eV (77% of the rises' mean size). 40% of those layers were of O, CO, Cl or F, and 75% on pure metals. A full layer can jam, since a step's products need their whole size in it, which can give a false lack of growth. Growth can be very sensitive to those sizes: making one residue 7% smaller cut one cycle's a hundredfold, and giving fragments that differ only in H their own sizes, in place of one, moved some onsets by over 200 K, in several functionals alike. The model also assumes that H crowds only H, that bare metal atoms crowd only each other, that a co-reactant's own O, N, halogen, Si, B, Al or Zn species crowd only each other (but for O beside a halide or oxide precursor), and that all the rest crowd each other. In DFT's layers those groups do crowd each other. The assumption stands in for a real layer's defects and for reactions on top of it, so the groups' amounts can add up to more than a real face holds. One further run has a single group. Where a layer was calculated in two cells, and its lone fragment binds more strongly in the wider one than in the narrower, that gain is left out, as is any smaller repulsion."}, "checks_against_measurements": ["This model missed our pass mark against published processes (70% of each outcome right, and temperatures within 50 K, better than guessing their median and 75% in order). So did an earlier version, whose cases guided its changes. It ran at its own doses, on flat faces, and is fitted to no case, but wasn't built blind to any. Growth counted, self-limited or not, at any temperature that the paper tried, unless one foreign solid stayed favoured. The figures are rev-vdW-DF2's. Its new cases are too few for a pass. Of 6 processes that grew the metal, it grew it in 3, but all of those are just old cases with one more dose. In 6 that grew an oxide or a nitride, it grew no metal, but nothing else either. For 7 precursors, its temperatures of decomposition were a mean 219 K from the published ones (42% of the absolute temperature; +162 K with its sign), or 120 K (23%; +40 K) if their carbon can become graphite, against 85 K for guessing their median. Many of the published ones are only upper bounds, and one is disputed. On the old cases, which are no test of the changes, it grew the metal in 19 of the 24 that did (RPBE in 4, and rev-vdW-DF2 in 2 if every adsorbate crowds every other), and wrongly in 3 of the 11 that didn't. It was off by 78 K (16%; +58 K) in 18 lowest reported temperatures of growth, against 47 K for guessing, and by 267 K (50%; +255 K) in 8 of decomposition, or 126 K (24%; +37 K) with graphite, against 86 K. Temperatures outside 50 to 650 °C count as those ends, and without graphite 9 of the 15 precursors didn't decompose below 650 °C. Most of the processes that grew the metal burn the ligands of Ru, Rh or Ir, and none confirms the model's growth from a chloride, or of a silicide or an aluminide.", "Every one was too far uphill in every method, so the methods' spread doesn't show this error. VASP repeated three of them in all but RPBE, and was a further 0.05 to 0.36 eV uphill (2% to 13% of the error). In rev-vdW-DF2, 93 differences between them of over 0.3 eV (5.1 on average) were 15% off, and 95% had the right sign. So rev-vdW-DF2 missed our pass mark (0.5 eV and 15%). For 3 that burn two precursors' ligands, the mean absolute error was 5.53 eV (8.9% of the mean size) in rev-vdW-DF2, 4.46 (7.1%) in r²SCAN+rVV10, 5.67 (9.1%) in optB88-vdW and 4.88 (7.8%) in RPBE. So rev-vdW-DF2 missed our pass mark (the same).", "Against 15 barriers of small molecules on Ru, Rh, Ir and NiAl, derived from measurements (three are those of functionals that match molecular beams, one of them RPBE), the mean absolute error was 0.41 eV (46% of the mean size) in rev-vdW-DF2, 0.50 (55%) in r²SCAN+rVV10, 0.35 (39%) in optB88-vdW and 0.16 (18%) in RPBE. On average rev-vdW-DF2 put the 7 from the gas 0.56 eV (77%) too low, the 5 splittings on the surface 0.29 eV (31%) too low and the 3 recombinations 0.28 eV (22%) too high. In rev-vdW-DF2, 29 differences between them of over 0.2 eV (0.87 on average) were 58% off, and 86% had the right sign. So rev-vdW-DF2 missed our pass mark (0.2 eV and 25%, with differences under 50% off and 85% right in sign). RPBE met it. Trends between faces are barely tested. No measured case had a halogen, a precursor or a large ligand, or was on Mo or a silicide.", "Against 9 binding energies of H, O and small molecules on Ru, Rh and Ir, derived from measurements, the mean absolute error was 0.33 eV (29% of the mean size) in rev-vdW-DF2, 0.49 (43%) in r²SCAN+rVV10, 0.33 (29%) in optB88-vdW and 0.29 (25%) in RPBE. In rev-vdW-DF2, all of them were too strong. RPBE's error is mostly that of NH₃ and two alkanes, which it binds too weakly or not at all. In rev-vdW-DF2, 7 differences between them of over 0.2 eV (0.61 on average) were 25% off, and 100% had the right sign. So rev-vdW-DF2 missed our pass mark (0.2 eV and 25%, with differences under 50% off and 85% right in sign). Trends between faces are barely tested. No measured case had a halogen, a precursor or a large ligand, or was on Mo or a compound."], "this_network": {"fragments": 103, "steps": {"with a saddle": 182, "with no saddle on their lowest proposed path": 1, "with an estimated top": 8}, "layers": 11}, "how_steps_are_given": "Each functional's list is the reaction energy and the barrier (electronic, in eV), and log10 of the rate constant per second at 200, 300 and 400 °C. All are for the bare face, and count from reactants that lie apart, so crowding changes them. A rate is the constant times each reactant's coverage, and a landing's is for one site at its dose's pressure. The bonds and the prefactor are rev-vdW-DF2's, and the prefactor goes with the electronic barrier at 300 °C. The lists of fastest steps rank only scissions, chosen transfers and desorption, and not additions or most other reverse steps, which may be faster.", "cycle": {"simulation": "rev-vdW-DF2's at 400 °C", "outcome": "no growth of Mo, with solid C favoured", "route": "A closed route for one unit of film, which doesn't run at any useful rate. It's pieced together from the commonest steps in any of that simulation's cycles, with a preference for taking up a co-reactant and for ordinary by-products.", "net": {"reaction": "MoO2(acac)2(g) + 7/4 CO(g) → Mo(s) + 7/4 CH3CHCHC(CH3)O(g) + 3 CO2(g)", "electronic energy, and free energy at 200, 300 and 400 °C with each gas at 1 bar, in eV": {"rev-vdW-DF2": [0.31, -1.17, -1.47, -1.76], "r²SCAN+rVV10": [0.47, -1.01, -1.31, -1.61], "optB88-vdW": [0.66, -0.81, -1.11, -1.41], "RPBE": [-0.53, -2.0, -2.31, -2.6]}, "agreement": "The functionals agree on the sign at 300 °C, where they differ by up to 1.20 eV, or 77% of its mean size.", "by_other_methods": {"about": "Enthalpy at 298 K, partly from measurement. The gases and the solid's free atoms are in each method, in Gaussians, with rev-vdW-DF2's vibrations. The atoms condense by their elements' measured enthalpies of sublimation (CRC Handbook, 2000), and a compound forms from its elements in rev-vdW-DF2. It has no spin–orbit coupling, whose lowering of a heavy atom would put deposition further downhill. No rate or simulation uses it. Against the tabulated enthalpies of 12 reductions of gaseous halides and oxides by H₂, the mean absolute error was 0.46 eV (20% of the mean size) in ωB97M-V, 0.55 (23%) in ωB97M(2) and 0.35 (15%) in CCSD(T). So ωB97M-V missed our pass mark (0.5 eV and 15%). On the 26 reactions by which the slabs' methods were checked, the mean absolute error was 0.72 eV (21% of the mean size) in ωB97M-V, 0.85 (25%) in ωB97M(2) and 0.32 (9.4%) in CCSD(T). On the 3 that burn ligands, the mean absolute error was 1.68 eV (2.7% of the mean size) in ωB97M-V, 1.68 (2.7%) in ωB97M(2) and 0.32 (2.1%) in CCSD(T) (on the 1 that gave a value). No scored case had Rh or Ir.", "enthalpy_at_25_°C_eV": {"CCSD(T)": -0.22, "ωB97M-V": -0.77, "ωB97M(2)": 0.09}}}, "doses": [{"dose": "MoO2(acac)2", "sum": "MoO2(acac)2(g) → Mo(s) + 7/4 CH3CHCHC(CH3)O(g) + 5/8 C2* + 17/4 O*", "steps": [{"step": "MoO2(acac)2(g) → MoO2(acac)2*", "rev-vdW-DF2": [-6.0, 0.0, 3.7, 3.6, 3.6], "r²SCAN+rVV10": [-6.67, 0.0, 3.7, 3.6, 3.6], "optB88-vdW": [-5.95, 0.0, 3.7, 3.6, 3.6], "RPBE": [-2.74, 0.0, 3.7, 3.6, 3.6]}, {"step": "MoO2(acac)2* → MoO2(acac)* + acac*", "rev-vdW-DF2": [0.04, 12.0, 12.1, 12.2], "r²SCAN+rVV10": [-1.7, 0.09, 11.5, 11.7, 11.8], "optB88-vdW": [-1.32, 0.04, 12.1, 12.2, 12.3], "RPBE": [-0.49, 0.23, 10.1, 10.5, 10.8], "bonds_at_the_saddle": "Mo–O 2.63 Å", "log10_prefactor": 12.5}, {"step": "MoO2(acac)* → MoO(acac)* + O*", "rev-vdW-DF2": [-0.91, 0.22, 10.4, 10.9, 11.3], "r²SCAN+rVV10": [-0.95, 0.3, 9.6, 10.2, 10.7], "optB88-vdW": [-1.0, 0.12, 11.5, 11.8, 12.0], "RPBE": [-1.32, 0.0, 13.0, 13.1, 13.1], "bonds_at_the_saddle": "Mo–O 2.63 Å", "log10_prefactor": 12.9}, {"step": "MoO(acac)* → MoO* + acac*", "rev-vdW-DF2": [0.57, 0.98, 2.5, 4.3, 5.6], "r²SCAN+rVV10": [0.58, 1.04, 1.8, 3.7, 5.1], "optB88-vdW": [0.51, 0.91, 3.1, 4.8, 6.0], "RPBE": [0.62, 1.09, 1.2, 3.3, 4.7], "bonds_at_the_saddle": "Mo–O 2.86 Å", "log10_prefactor": 12.9}, {"step": "acac* → CH3C(O)CC(CH3)O* + H*", "times": "1/4", "rev-vdW-DF2": [-0.52, 0.48, 9.3, 10.0, 10.5], "r²SCAN+rVV10": [-0.54, 0.42, 10.0, 10.6, 11.0], "optB88-vdW": [-0.47, 0.6, 8.1, 9.0, 9.6], "RPBE": [-0.58, 0.58, 8.3, 9.2, 9.8], "bonds_at_the_saddle": "C–H 1.56 Å", "log10_prefactor": 14.3}, {"step": "acac* → CH3CCHC(CH3)O* + O*", "times": "7/4", "rev-vdW-DF2": [-1.75, 0.35, 10.2, 10.7, 11.1], "r²SCAN+rVV10": [-1.87, 0.32, 10.5, 11.0, 11.3], "optB88-vdW": [-1.69, 0.42, 9.4, 10.1, 10.6], "RPBE": [0.46, 9.0, 9.7, 10.2], "bonds_at_the_saddle": "C–O 1.85 Å", "log10_prefactor": 13.8}, {"step": "CH3C(O)CC(CH3)O* → CH3CCC(CH3)O* + O*", "times": "1/4", "rev-vdW-DF2": [-1.7, 0.3, 9.8, 10.3, 10.7], "r²SCAN+rVV10": [-1.89, 0.22, 10.7, 11.1, 11.3], "optB88-vdW": [0.32, 9.7, 10.2, 10.6], "RPBE": [-1.64, 0.47, 8.0, 8.9, 9.4], "bonds_at_the_saddle": "C–O 1.88 Å", "log10_prefactor": 13.0}, {"step": "CH3CCC(CH3)O* → CH3CCCCH3* + O*", "times": "1/4", "rev-vdW-DF2": [-1.42, 0.23, 10.9, 11.2, 11.5], "r²SCAN+rVV10": [-1.5, 0.27, 10.5, 11.0, 11.3], "optB88-vdW": [-1.4, 0.22, 11.0, 11.3, 11.6], "RPBE": [-1.36, 0.24, 10.8, 11.2, 11.5], "bonds_at_the_saddle": "C–O 1.80 Å", "log10_prefactor": 13.3}, {"step": "CH3CCCCH3* → CH3CCCCH2* + H*", "times": "1/4", "rev-vdW-DF2": [-0.1, 0.6, 7.8, 8.7, 9.3], "r²SCAN+rVV10": [-0.15, 0.62, 7.5, 8.5, 9.1], "optB88-vdW": [-0.08, 0.67, 7.0, 8.0, 8.8], "RPBE": [-0.01, 0.68, 6.9, 8.0, 8.7], "bonds_at_the_saddle": "C–H 1.60 Å", "log10_prefactor": 13.9}, {"step": "CH3CCCCH2* → CH3CCCCH* + H*", "times": "1/4", "rev-vdW-DF2": [-0.72, 0.41, 9.8, 10.4, 10.7], "r²SCAN+rVV10": [-0.86, 0.34, 10.6, 11.0, 11.2], "optB88-vdW": [-0.63, 0.53, 8.5, 9.3, 9.8], "RPBE": [-0.56, 0.56, 8.2, 9.0, 9.6], "bonds_at_the_saddle": "C–H 1.46 Å", "log10_prefactor": 13.9}, {"step": "CH3CCCCH* → CH2CCCCH* + H*", "times": "1/4", "rev-vdW-DF2": [0.05, 0.62, 7.6, 8.5, 9.2], "r²SCAN+rVV10": [0.02, 0.64, 7.3, 8.3, 9.0], "optB88-vdW": [0.07, 0.69, 6.9, 7.9, 8.7], "RPBE": [0.15, 0.73, 6.5, 7.6, 8.4], "bonds_at_the_saddle": "C–H 1.58 Å", "log10_prefactor": 14.0}, {"step": "CH2CCCCH* → CHCCCCH* + H*", "times": "1/4", "rev-vdW-DF2": [-0.5, 0.52, 8.6, 9.3, 9.8], "r²SCAN+rVV10": [-0.64, 0.45, 9.3, 9.9, 10.3], "optB88-vdW": [-0.39, 0.67, 7.0, 8.0, 8.7], "RPBE": [-0.34, 0.69, 6.8, 7.8, 8.5], "bonds_at_the_saddle": "C–H 1.46 Å", "log10_prefactor": 13.8}, {"step": "CHCCCCH* → CHCCC* + CH*", "times": "1/4", "rev-vdW-DF2": [-0.7, 0.53, 8.0, 9.0, 9.6], "r²SCAN+rVV10": [-0.81, 0.53, 8.1, 9.0, 9.7], "optB88-vdW": [-0.76, 0.51, 8.2, 9.1, 9.7], "RPBE": [-0.75, 0.52, 8.1, 9.0, 9.7], "bonds_at_the_saddle": "C–C 1.97 Å", "log10_prefactor": 13.6}, {"step": "CHCCC* → CHC* + C2*", "times": "1/4", "rev-vdW-DF2": [-0.93, 0.56, 7.3, 8.3, 9.0], "r²SCAN+rVV10": [-1.02, 0.61, 6.8, 7.9, 8.7], "optB88-vdW": [-0.99, 0.56, 7.4, 8.4, 9.1], "RPBE": [-0.98, 0.57, 7.2, 8.2, 9.0], "bonds_at_the_saddle": "C–C 1.91 Å", "log10_prefactor": 13.3}, {"step": "CHC* → C2* + H*", "times": "1/4", "rev-vdW-DF2": [-0.15, 1.0, 3.8, 5.5, 6.6], "r²SCAN+rVV10": [-0.21, 1.02, 3.6, 5.3, 6.5], "optB88-vdW": [-0.14, 1.05, 3.3, 5.1, 6.3], "RPBE": [-0.1, 1.05, 3.3, 5.0, 6.3], "bonds_at_the_saddle": "C–H 1.39 Å", "log10_prefactor": 14.3}, {"step": "MoO* → Mo(s) + O*, as at a kink, with no saddle by assumption", "reaction_energy_eV": {"rev-vdW-DF2": -1.58, "r²SCAN+rVV10": -1.63, "optB88-vdW": -1.51, "RPBE": -1.52}}, {"step": "CH* → C* + H*", "times": "1/4", "rev-vdW-DF2": [-0.01, 1.11, 2.3, 4.2, 5.5], "r²SCAN+rVV10": [-0.03, 1.18, 1.5, 3.5, 4.9], "optB88-vdW": [0.04, 1.17, 1.6, 3.6, 5.0], "RPBE": [0.16, 1.24, 0.9, 3.0, 4.5], "bonds_at_the_saddle": "C–H 1.53 Å", "log10_prefactor": 13.9}, {"step": "CH3CCHC(CH3)O* + H* → CH3CHCHC(CH3)O*", "times": "7/4", "rev-vdW-DF2": [0.76, 1.08, 1.5, 3.5, 5.0], "r²SCAN+rVV10": [0.81, 1.15, 0.7, 2.9, 4.4], "optB88-vdW": [0.72, 1.08, 1.5, 3.5, 5.0], "RPBE": [0.73, 1.03, 1.9, 3.9, 5.3], "bonds_at_the_saddle": "C–H 1.46 Å", "log10_prefactor": 13.0}, {"step": "CH3CHCHC(CH3)O* → CH3CHCHC(CH3)O(g)", "times": "7/4", "rev-vdW-DF2": [3.06, 3.06, -13.4, -7.6, -3.6], "r²SCAN+rVV10": [3.42, 3.42, -17.2, -10.8, -6.3], "optB88-vdW": [2.95, 2.95, -12.3, -6.7, -2.8], "RPBE": [1.27, 1.27, 5.7, 8.1, 9.8], "log10_prefactor": 19.3}, {"step": "2 C* → C2*", "times": "1/8", "rev-vdW-DF2": [-0.13, 1.65, -4.3, -1.3, 0.9], "r²SCAN+rVV10": [-0.1, 1.72, -5.0, -1.9, 0.4], "optB88-vdW": [-0.21, -3.5, -0.6, 1.4], "RPBE": [-0.35, 1.39, -1.5, 1.1, 2.8], "bonds_at_the_saddle": "C–C 2.06 Å", "log10_prefactor": 13.2}]}, {"dose": "CO", "sum": "7/4 CO(g) + 5/8 C2* + 17/4 O* → 3 CO2(g)", "steps": [{"step": "CO(g) → CO*", "times": "7/4", "rev-vdW-DF2": [-1.97, 0.0, 5.2, 5.1, 5.1], "r²SCAN+rVV10": [-2.17, 0.0, 5.2, 5.1, 5.1], "optB88-vdW": [-1.91, 0.0, 5.2, 5.1, 5.1], "RPBE": [-1.45, 0.0, 5.2, 5.1, 5.1]}, {"step": "C2* + O* → CCO*", "times": "5/4", "rev-vdW-DF2": [2.17, 2.7, -15.2, -10.2, -6.7], "r²SCAN+rVV10": [2.36, 2.87, -17.0, -11.7, -8.0], "optB88-vdW": [2.22, 2.74, -15.7, -10.6, -7.0], "RPBE": [1.98, 2.7, -15.2, -10.2, -6.7], "bonds_at_the_saddle": "C–O 1.58 Å", "log10_prefactor": 13.5}, {"step": "CCO* → CO* + C*", "times": "5/4", "rev-vdW-DF2": [-0.3, 0.84, 4.9, 6.4, 7.5], "r²SCAN+rVV10": [-0.37, 0.89, 4.4, 6.1, 7.2], "optB88-vdW": [-0.3, 0.79, 5.4, 6.9, 7.9], "RPBE": [-0.23, 0.64, 7.0, 8.2, 9.1], "bonds_at_the_saddle": "C–C 1.78 Å", "log10_prefactor": 13.9}, {"step": "CO* + O* → CO2*", "times": "3", "rev-vdW-DF2": [1.47, 1.74, -5.9, -2.7, -0.4], "r²SCAN+rVV10": [1.56, 1.86, -7.2, -3.8, -1.3], "optB88-vdW": [1.51, 1.76, -6.1, -2.8, -0.5], "RPBE": [1.58, 1.77, -6.2, -2.9, -0.6], "bonds_at_the_saddle": "C–O 1.66 Å", "log10_prefactor": 12.6}, {"step": "CO2* → CO2(g)", "times": "3", "rev-vdW-DF2": [1.55, 1.55, 0.1, 3.0, 5.0], "r²SCAN+rVV10": [1.77, 1.77, -2.2, 1.0, 3.3], "optB88-vdW": [1.54, 1.54, 0.2, 3.1, 5.1], "RPBE": [0.58, 0.58, 10.5, 11.6, 12.3], "log10_prefactor": 16.7}, {"step": "2 C* → C2*", "times": "5/8", "values": "as above"}]}]}, "competing_reactions": {"fastest_steps_of_each_reactant_and_ligand": {"MoO2(acac)2*": [{"step": "MoO2(acac)2* → MoO2(acac)* + acac*", "values": "as above"}, {"step": "MoO2(acac)2* → MoO(acac)2* + O*", "rev-vdW-DF2": [10.6, 10.9, 11.2], "r²SCAN+rVV10": [-1.76, 0.24, 10.1, 10.5, 10.8], "optB88-vdW": [-1.47, 0.2, 10.5, 10.8, 11.1], "RPBE": [-0.64, 0.46, 7.7, 8.5, 9.1], "bonds_at_the_saddle": "Mo–O 2.32 Å", "log10_prefactor": 12.6}, {"step": "MoO2(acac)2* → MoO2(CH3C(O)CC(CH3)O)(acac)* + H*", "rev-vdW-DF2": [7.8, 8.7, 9.3], "r²SCAN+rVV10": [-1.36, 0.68, 6.9, 7.9, 8.6], "optB88-vdW": [-0.97, 0.68, 6.9, 7.9, 8.7], "RPBE": [0.07, 0.7, 6.6, 7.7, 8.5], "bonds_at_the_saddle": "C–H 1.57 Å", "log10_prefactor": 13.9}, {"step": "MoO2(acac)2* → MoO2(acac)2(g)", "rev-vdW-DF2": [6.0, 6.0, -42.7, -31.5, -23.7], "r²SCAN+rVV10": [6.67, 6.67, -49.8, -37.4, -28.7], "optB88-vdW": [5.95, 5.95, -42.2, -31.1, -23.3], "RPBE": [2.74, 2.74, -8.0, -2.9, 0.7], "log10_prefactor": 21.3}], "CO*": [{"step": "CO* → C* + O*", "rev-vdW-DF2": [-1.73, 0.83, 3.9, 5.4, 6.4], "r²SCAN+rVV10": [-1.88, 0.9, 3.1, 4.7, 5.8], "optB88-vdW": [-1.71, 0.82, 4.0, 5.4, 6.4], "RPBE": [-1.4, 1.03, 1.8, 3.6, 4.9], "bonds_at_the_saddle": "C–O 1.88 Å", "log10_prefactor": 12.7}, {"step": "CO* → CO(g)", "rev-vdW-DF2": [1.97, 1.97, -4.7, -1.1, 1.4], "r²SCAN+rVV10": [2.17, 2.17, -6.7, -2.8, -0.1], "optB88-vdW": [1.91, 1.91, -4.0, -0.5, 1.8], "RPBE": [1.45, 1.45, 0.9, 3.5, 5.3], "log10_prefactor": 16.2}], "acac*": [{"step": "acac* → CH3CCHC(CH3)O* + O*", "values": "as above"}, {"step": "acac* → CH3C(O)CC(CH3)O* + H*", "values": "as above"}, {"step": "acac* → CH3C(CH)O* + CH3CO*", "rev-vdW-DF2": [-0.4, 0.47, 8.3, 9.2, 9.8], "r²SCAN+rVV10": [-0.48, 0.45, 8.5, 9.3, 9.8], "optB88-vdW": [-0.31, 0.49, 8.1, 9.0, 9.6], "RPBE": [-0.47, 0.41, 8.9, 9.7, 10.2], "bonds_at_the_saddle": "C–C 1.96 Å", "log10_prefactor": 13.3}]}, "the_precursor_alone": {"about": "One dose and purge of the precursor on the clean face at 400 °C, in rev-vdW-DF2's simulation.", "gases_given_off_less_taken_up_per_nm2": {"H2(g)": 6.5, "MoO2(acac)2(g)": -0.93, "CO(g)": 0.32}, "left_on_each_nm2": {"O*": 5.2, "C2*": 4.1, "C*": 0.69}, "one_of_its_routes": "MoO2(acac)2(g) → Mo(s) + 7 H2(g) + 5 C2* + 6 O*", "steps": [{"step": "MoO2(acac)2(g) → MoO2(acac)2*", "values": "as above"}, {"step": "MoO2(acac)2* → MoO2(acac)* + acac*", "values": "as above"}, {"step": "MoO2(acac)* → MoO(acac)* + O*", "values": "as above"}, {"step": "MoO(acac)* → MoO* + acac*", "values": "as above"}, {"step": "acac* → CH3C(O)CC(CH3)O* + H*", "times": "2", "values": "as above"}, {"step": "CH3C(O)CC(CH3)O* → CH3CCC(CH3)O* + O*", "times": "2", "values": "as above"}, {"step": "CH3CCC(CH3)O* → CH3CCCCH3* + O*", "times": "2", "values": "as above"}, {"step": "CH3CCCCH3* → CH3CCCCH2* + H*", "times": "2", "values": "as above"}, {"step": "CH3CCCCH2* → CH3CCCCH* + H*", "times": "2", "values": "as above"}, {"step": "CH3CCCCH* → CH2CCCCH* + H*", "times": "2", "values": "as above"}, {"step": "CH2CCCCH* → CHCCCCH* + H*", "times": "2", "values": "as above"}, {"step": "CHCCCCH* → CHCCC* + CH*", "times": "2", "values": "as above"}, {"step": "CHCCC* → CHC* + C2*", "times": "2", "values": "as above"}, {"step": "CHC* → C2* + H*", "times": "2", "values": "as above"}, {"step": "MoO* → Mo(s) + O*, as at a kink, with no saddle by assumption", "values": "as above"}, {"step": "CH* → C* + H*", "times": "2", "values": "as above"}, {"step": "2 C* → C2*", "values": "as above"}, {"step": "2 H* → H2*, with no saddle by assumption", "times": "7", "note": "Many starts of H2* fell apart as they relaxed on the learned potential PET-MAD, so the simulation lets it split and rejoin with no saddle, beside any path that has one. DFT didn't test that.", "reaction_energy_eV": {"rev-vdW-DF2": 1.01, "r²SCAN+rVV10": 1.13, "optB88-vdW": 0.99, "RPBE": 0.95}}, {"step": "H2* → H2(g)", "times": "7", "rev-vdW-DF2": [0.4, 0.4, 10.5, 11.1, 11.6], "r²SCAN+rVV10": [0.49, 0.49, 9.5, 10.3, 10.9], "optB88-vdW": [0.35, 0.35, 11.0, 11.6, 11.9], "RPBE": [0.21, 0.21, 12.6, 12.8, 13.0], "log10_prefactor": 14.7}]}, "by_thermodynamics": {"about": "Each reactant's most favourable overall reaction by itself or with the film, whatever its rate, among the calculated solids and this network's gases, by rev-vdW-DF2's free energy at 300 °C.", "MoO2(acac)2": {"reaction": "22 Mo(s) + MoO2(acac)2(g) → 10 Mo2C(s) + 3 MoO2(s) + 7 H2(g)", "electronic energy, and free energy at 200, 300 and 400 °C with each gas at 1 bar, in eV": {"rev-vdW-DF2": [-9.83, -14.19, -14.71, -15.26], "r²SCAN+rVV10": [-9.15, -13.51, -14.02, -14.58], "optB88-vdW": [-9.86, -14.22, -14.74, -15.29], "RPBE": [-4.79, -9.15, -9.66, -10.22]}, "agreement": "The functionals agree on the sign at 300 °C, where they differ by up to 5.08 eV, or 38% of its mean size."}, "CO": {"reaction": "5/2 Mo(s) + CO(g) → Mo2C(s) + 1/2 MoO2(s)", "electronic energy, and free energy at 200, 300 and 400 °C with each gas at 1 bar, in eV": {"rev-vdW-DF2": [-2.99, -2.08, -1.9, -1.72], "r²SCAN+rVV10": [-3.11, -2.2, -2.02, -1.84], "optB88-vdW": [-3.01, -2.11, -1.92, -1.74], "RPBE": [-2.06, -0.97, -0.79]}}}, "decomposition_in_the_gas": {"method": "Single points in Gaussian bases in our DFT code, on PBE0-D3(BJ) structures, for the single steps that a search with the learned potential OrbMol-v2 found likeliest. Saddles have transition-state theory's rates, and bonds that break without one a ceiling, from rejoining at every collision. The rates are for 10 Pa of the vapour in 100 Pa of N2, and are forward ones alone, so less is lost where the products rejoin. Surfaces, chains and routes of several steps aren't counted, and can be far faster. Against 5 measured rates of silanes' and aluminium alkyls' eliminations at high pressure, the rates were off by a mean factor of 18.1 in ωB97M-V, 19.8 in PBE0-D3(BJ) and 86.0 in r²SCAN-D4. As free-energy barriers, in ωB97M-V, 8 differences between them of over 0.2 eV (0.68 on average) were 29% off, and 100% had the right sign. So ωB97M-V missed our pass mark (tenfold, with differences under 50% off and 85% right in sign). No transition metal's rate was checked, nor the slowing at low pressure. These rates aren't in the simulation.", "MoO2(acac)2": {"fastest_at_400_°C": "MoO2(acac)2 → MoO2(CH3C(O)CHC(CH2)O) + Hacac", "log10 of the calculated channels' forward rate per second at 200, 300 and 400 °C": {"ωB97M-V": [-7.6, -4.1, -1.4], "PBE0-D3(BJ)": [-6.2, -2.9, -0.6], "r²SCAN-D4": [-5.9, -2.7, -0.4], "ωB97M(2)": [-8.1, -4.5, -2.0], "CCSD(T)": [-8.0, -4.4, -1.9]}}, "CO": {"fastest_at_400_°C": "CO → C + O", "log10 of a ceiling on the calculated channels' forward rate per second at 200, 300 and 400 °C": {"ωB97M-V": [-111.6, -90.9, -76.4], "PBE0-D3(BJ)": [-109.4, -89.1, -74.9], "r²SCAN-D4": [-109.3, -89.1, -74.8], "ωB97M(2)": [-111.2, -90.6, -76.1], "CCSD(T)": [-109.4, -89.2, -74.9]}}}}, "simulated_growth": {"about": "Simulated every 25 °C. Growth is the metal's atoms a nm² in the last cycle, and counts from 0.15. It's unlimited, as in chemical vapour deposition, if it's over 30 or if a dose of the precursor by itself still deposits over a quarter as much after 200 to 1,900 s of it, on the shared steps, which lack any traps or routes that this cycle's add. That deposit may then still be changing, by tenfold or more. What one reactant deposits otherwise is named at about that share, and etching is a net loss of the metal. Such rates assume an endless supply of gas. Self-limited growth needn't be saturated, since the cycle may clear the residues that stop a reactant by itself. A window is where growth is self-limited, the metal's share of the deposit is within 9 at.% of the film's, the precursor doesn't go on depositing with its residues, and no foreign solid is named. One is named only if it's favoured at the end of every dose (in unlimited growth, of the precursor's), among the elements and the incomplete set of compounds, nearly all binary, that were calculated. The face also has to hold over one atom a nm² of each of its foreign elements, even if only in whole ligands, so a solid may be favoured within a window too. Of several, the one that gains most for each of its atoms is named, though another may be more stable. All four functionals put every checked deposition from a halide, a carbonyl or RuO4 too far uphill, by about half of its enthalpy's mean size, so a lack of growth, or etching, may be false even where they agree.", "doubt": "The precursor's carbon has no sink in the model's main runs, so any that stays shuts the face, and limits the growth by assumption. A lack of deposition by the precursor alone, or a window's upper end, is therefore no sign that it's stable. In the other limit, if its carbon can also become graphite with no barrier, which may be too easy, the precursor alone first goes on depositing at 625 °C in rev-vdW-DF2. Only bare C atoms and chains become graphite, so any other fragments can jam the face, and delay that by over 100 K.", "rev-vdW-DF2": {"outcomes": {"50 to 650 °C": "no growth of Mo, with solid C favoured"}, "°C": [100, 150, 200, 250, 300, 350, 400], "Mo in a cycle": [0, 0, 0, 0, 0, 0, 0], "Mo from the precursor alone, with no sink for its carbon": [0, 0, 0, 0, 0, 0, 0], "C left in broken ligands by its first dose": [5.0, 6.1, 9.4, 9.3, 9.2, 9.0, 9.0], "at_400_°C_where_the_cycles_give_no_growth": {"left_on_each_nm2": {"C2*": 6.4, "C*": 0.84, "O*": 0.6}}}, "r²SCAN+rVV10": {"outcomes": {"50 to 650 °C": "no growth of Mo, with solid C favoured"}, "°C": [100, 150, 200, 250, 300, 350, 400], "Mo in a cycle": [0, 0, 0, 0, 0, 0, 0], "Mo from the precursor alone, with no sink for its carbon": [0, 0, 0, 0, 0, 0, 0], "Mo from the precursor alone, if its residues can form solids, and its carbon graphite, with no barrier": [0, 0.014, 0.014, 0, 0, 0, 0], "C left in broken ligands by its first dose": [5.1, 5.8, 9.4, 9.3, 9.3, 9.1, 9.0], "at_400_°C_where_the_cycles_give_no_growth": {"left_on_each_nm2": {"C2*": 5.5, "O*": 2.8, "C*": 0.35}}}, "optB88-vdW": {"outcomes": {"50 to 650 °C": "no growth of Mo, with solid C favoured"}, "°C": [100, 150, 200, 250, 300, 350, 400], "Mo in a cycle": [0, 0, 0, 0, 0, 0, 0], "Mo from the precursor alone, with no sink for its carbon": [0, 0, 0, 0, 0, 0, 0], "Mo from the precursor alone, if its residues can form solids, and its carbon graphite, with no barrier": [0, 0.0066, 0, 0, 0, 0], "C left in broken ligands by its first dose": [5.7, 9.7, 9.6, 9.3, 9.1, 8.8, 8.9], "at_400_°C_where_the_cycles_give_no_growth": {"left_on_each_nm2": {"C2*": 5.8, "O*": 1.7, "C*": 0.96}, "most_limiting_step": "The face is still slowly filling with C, of which the doses remove less than they bring."}}, "RPBE": {"outcomes": {"50 to 650 °C": "no growth of Mo, with solid C favoured"}, "°C": [100, 150, 200, 250, 300, 350, 400], "Mo in a cycle": [0, 0, 0, 0, 0, 0, 0], "Mo from the precursor alone, with no sink for its carbon": [0, 0, 0, 0, 0, 0, 0], "Mo from the precursor alone, if its residues can form solids, and its carbon graphite, with no barrier": [0, 0, 0, 0, 0, 0, 0], "C left in broken ligands by its first dose": [5.4, 7.1, 6.7, 5.6, 4.7, 4.5, 4.4], "at_400_°C_where_the_cycles_give_no_growth": {"left_on_each_nm2": {"C2*": 5.0, "O*": 2.0, "C*": 0.84}}}, "rev-vdW-DF2, if every adsorbate crowds every other": {"50 to 75 °C": "no growth of Mo, with solid MoC favoured", "100 to 650 °C": "no growth of Mo, with solid C favoured"}}, "one_simulated_cycle": {"about": "Cycle 100 of rev-vdW-DF2's simulation at 400 °C, on each nm². Only the largest amounts are given.", "doses": [{"dose": "MoO2(acac)2", "gases_given_off_less_taken_up": {}, "left_after_its_purge": {"C2*": 6.4, "C*": 0.84, "O*": 0.61}}, {"dose": "CO", "gases_given_off_less_taken_up": {"CO(g)": -0.038, "CO2(g)": 0.023}, "left_after_its_purge": {"C2*": 6.4, "C*": 0.84, "O*": 0.6}}], "atoms_still_piling_up_in_each_cycle": {"C": 0.012}}, "simulated_window_up_to_400_°C": {"rev-vdW-DF2": "none", "r²SCAN+rVV10": "none", "optB88-vdW": "none", "RPBE": "none", "agreement": "No functional has one.", "rev-vdW-DF2, if every adsorbate crowds every other": "none"}}